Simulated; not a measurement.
{"formula": "Ba2VO4", "space_group": "P2_1/c", "property": "dielectric response", "method": {"name": "r²SCAN+U (U = 1 eV on V) finite displacements for the vibrations and the Born charges, by forces and Berry phases, and HSE06 perturbation theory for the electronic permittivity, at 0 K, in its magnetic order", "program": "dft", "known_error": "In our tests of this method on magnetic insulators in which HSE06 gave a value, most of them with a U, the electronic permittivity was typically 5% from the measured one (12 crystals, whose mean errors reached 10%), and the static one typically 7% (15, many measured at room temperature, whose mean errors reached 21%)."}, "notes": ["Perturbation theory here doesn't take r²SCAN with spin, so the electronic permittivity is HSE06's, on the same structure.", "The indices and the reflectance, at normal incidence, hold well below the gap and above the vibrations, and the polarisability is by Clausius and Mossotti's relation. A single permittivity is a mean over directions, and the single index and the reflectance follow from the mean electronic permittivity. The principal indices are listed lowest first, and the birefringence is their spread.", "Tensors have x along a and y in the plane of a and b, and a Born tensor is that of the atom at its site's listed position, with a row for each direction of the field. An element's sites are numbered in the structure's order.", "The listed frequencies are harmonic, at Γ and transverse, with each degenerate set given once. Stability away from Γ wasn't calculated.", "The remaining notes are on the crystal's structure and ground state.", "r²SCAN+U can choose the wrong magnetic order, or give one to a crystal that really has none.", "A U can give moments to a compound with one d electron that really has none, as it does the metal SrVO₃, and VO₂, whose ions really pair."], "caution": "Some of these results are doubtful; see the notes after them.", "structure": {"cell": {"a": 6.129, "b": 7.69, "c": 11.643, "beta": 117.85}, "sites": [["Ba", "4e", 0.0266, 0.0043, 0.3029], ["Ba", "4e", 0.3154, 0.6564, 0.575], ["V", "4e", 0.3401, 0.2193, 0.5816], ["O", "4e", 0.1421, 0.178, 0.1353], ["O", "4e", 0.2467, 0.1739, 0.9268], ["O", "4e", 0.2905, 0.5078, 0.0825], ["O", "4e", 0.3358, 0.7407, 0.3316]], "relaxed_in": "r²SCAN+U (U = 1 eV on V)", "starting_structure": "a guess, made by putting other elements into another crystal's structure, and relaxing or resizing it with learned potentials"}, "values": {"static_permittivity": 17.7, "electronic_permittivity": 3.69, "ionic_permittivity": 14.0, "refractive_index": 1.92, "principal_refractive_indices": [1.888, 1.937, 1.941], "birefringence": 0.053, "reflectance_below_the_gap": 0.1, "electronic_polarisability_Å3_per_formula_unit": 13.7, "static_permittivity_tensor": [[18.4, 0, -1.6], [0, 14.9, 0], [-1.6, 0, 19.9]], "electronic_permittivity_tensor": [[3.74, 0, 0.03], [0, 3.77, 0], [0.03, 0, 3.57]], "born_charges_e": [{"site": "Ba1", "mean": 2.92, "tensor": [[2.91, -0.17, -0.09], [0.11, 2.71, 0], [0.08, -0.17, 3.14]]}, {"site": "Ba2", "mean": 2.74, "tensor": [[2.71, 0.06, 0.1], [0.02, 3.16, -0.02], [-0.08, 0.1, 2.35]]}, {"site": "V", "mean": 3.6, "tensor": [[4.04, 0.03, 0.06], [0.04, 3.78, 0.01], [0.18, 0.1, 2.99]]}, {"site": "O1", "mean": -2.33, "tensor": [[-3.13, -0.65, 0.47], [-0.69, -2.1, 0.36], [0.6, 0.37, -1.77]]}, {"site": "O2", "mean": -2.28, "tensor": [[-1.83, 0.16, 0.22], [0.14, -2.04, -0.54], [0.19, -0.62, -2.95]]}, {"site": "O3", "mean": -2.3, "tensor": [[-1.57, 0.28, 0.11], [0.36, -3.81, 0.13], [0.05, 0.25, -1.51]]}, {"site": "O4", "mean": -2.36, "tensor": [[-3.12, -0.23, -0.89], [-0.26, -1.7, -0.34], [-1.02, -0.09, -2.24]]}], "infrared_active_frequencies_cm-1": [55, 57, 74, 84, 88, 99, 101, 105, 113, 128, 130, 136, 143, 146, 161, 162, 163, 169, 175, 188, 196, 250, 263, 282, 285, 303, 319, 322, 329, 335, 360, 621, 649, 654, 668, 696, 704, 759, 764], "permittivity_that_each_adds": [0.01, 0.62, 0.0, 2.26, 0.04, 0.05, 0.17, 0.02, 1.16, 0.19, 0.77, 1.37, 0.97, 1.15, 1.14, 1.72, 0.37, 0.0, 0.02, 0.09, 0.01, 0.02, 0.03, 0.03, 0.23, 0.06, 0.01, 0.0, 0.11, 0.2, 0.02, 0.32, 0.03, 0.44, 0.31, 0.02, 0.06, 0.0, 0.01], "other_optical_frequencies_cm-1": [60, 62, 72, 75, 81, 82, 85, 85, 92, 101, 106, 108, 128, 139, 144, 153, 155, 160, 160, 170, 172, 183, 187, 204, 241, 258, 301, 302, 312, 319, 339, 344, 360, 371, 595, 625, 659, 660, 689, 708, 757, 758], "highest_polar_longitudinal_frequency_cm-1": 801}, "ground_state": {"method": "r²SCAN+U", "program": "dft", "energy_above_hull_meV_per_atom": 0, "magnetic_order": "antiferromagnetic", "kind_of_order_is_decided_in_this_method": false}, "notes_on_the_results": {"notes": ["Of the 14.0 that the ions add to the mean permittivity, 2.26 comes from the vibration at 84 cm⁻¹ (kinetic energy 57% Ba and 36% O), 1.72 from that at 162 cm⁻¹ (57% O, 22% V and 21% Ba) and 1.37 from that at 136 cm⁻¹ (51% Ba and 44% O). The lowest vibration that adds 0.1 or more is at 57 cm⁻¹ (69% Ba, 17% O and 14% V), and adds 0.62. The polar vibrations' mean frequency, weighted by what each adds and taken over inverse squares, is 119 cm⁻¹.", "The lowest optical vibration's kinetic energy is 80% Ba and 14% O, and the highest one's 96% O.", "Where the gap without exact exchange is narrow or closed, as it is here, HSE06's electronic permittivity can be far off.", "The structure's symmetry forbids piezoelectricity.", "For comparison, the crystal was relaxed again and calculated wholly in PBEsol, with a U of 2.4 eV on V. Its volume there is 2.4% smaller. Its gap on the k-mesh is then 1.18 eV. That gives a mean electronic permittivity of 4.39 and a static one of 19.2, with the lowest vibration at 56 cm⁻¹. That relaxation, and any run in PBEsol with phonons or Berry phases, count in this record's times, but not in its values.", "The remaining notes are on the crystal's structure and ground state.", "The crystal's relaxation began in space group Pna2_1 with 28 atoms in the primitive cell, and didn't keep that symmetry.", "The lowest calculated mixture of competing phases rests on the fitted energy of V, with which that metal's compounds are usually off by 0.1 eV for each of its atoms, and seldom by over 0.3. Alloys and other metal-rich compounds of V are left out in r²SCAN+U, and one of them might lower the mixture.", "The magnetic order is undecided, since the lowest states are too close to rank with confidence.", "The gap depends on the order: in r²SCAN+U and on the same k-points, another state, with a net moment of 1.0 μB per formula unit, has a gap that is 0.13 eV narrower."]}, "run_times": {"this_property": ["r²SCAN+U finite-difference Γ-point phonons with their ground state (28 atoms, 48 k-points, spin-polarised): 51 min on 16 vCPUs (Intel Xeon).", "r²SCAN+U single point with Berry-phase polarisation, 43 runs (28 atoms, 120 k-points, spin-polarised): 53 s to 5.7 min each on 16 vCPUs, summing to 1.9 h.", "HSE06 single point (28 atoms, 24 k-points, spin-polarised): 13 min on 16 vCPUs (AMD EPYC).", "HSE06 DFPT permittivity and Born charges with their ground state (28 atoms, 24 k-points, further k-points of its own for the field's response, spin-polarised): 31 min on 32 vCPUs (Intel Xeon).", "PBEsol+U single point, 2 runs (28 atoms, 24 k-points, spin-polarised): 73 to 78 s each on 4 vCPUs (Intel Xeon).", "PBEsol+U single point (28 atoms, 90 k-points, spin-polarised): 63 s on 16 vCPUs (Intel Xeon).", "PBEsol+U search for the lowest filling of the orbitals (28 atoms, 6 k-points, spin-polarised, light settings): 2.8 min on 4 vCPUs (Intel Xeon).", "PBEsol+U relaxation (28 atoms, 24 k-points, spin-polarised, 7 steps): 26 s on 16 vCPUs (AMD EPYC).", "PBEsol+U single point with band energies, 3 runs (28 atoms, 90 k-points, spin-polarised): from 64 s (bands at 10 k-points) to 2.0 min (bands at 26 k-points) on 16 vCPUs, summing to 4.7 min.", "PBEsol+U DFPT Γ-point phonons, permittivity and Born charges with their ground state (28 atoms, 48 k-points, further k-points of its own for the field's response, spin-polarised): 11 min on 16 vCPUs (AMD EPYC).", "Together these used 68 vCPU-hours."]}}